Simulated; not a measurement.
{"material": "amorphous Ta₇₀Ti₃₀ oxide", "family": "amorphous high-κ oxides", "design": {"base": "Ta", "second": "Ti", "second_percent": 30, "third": null, "third_percent": 0, "fourth": null, "fourth_percent": 0, "nitrogen": 0}, "nominal_atomic_percent": {"O": 70.15, "Ta": 20.9, "Ti": 8.96}, "method": "One cell of this glass, which learned potentials quenched from the melt and DFT then relaxed. One cell's values scatter about the glass's. Springs kept the hot anions from pairing. So fast a quench leaves more disorder than a real glass has, and the composition may really crystallise or unmix. VASP then calculated the cells in r²SCAN+rVV10 at one k-point, without spin. A learned potential proposes how the ions follow a strain or a field, and directions in which it slides are pinned. That can leave one cell's modulus a fifth too high. The moduli are Voigt's averages, an upper bound. Neighbours are counted within 1.32 times the cation's usual distance to its three nearest anions, and their means are over the cations. The mean bond length averages each kind of bond's median. The formation energy is from the elements' crystals and molecules, with no correction. The electrons' responses are plain r²SCAN's. The spectrum is of independent electrons on a finer mesh, with the empty bands raised by HSE06's shift. Tauc's line is fitted where α is 30,000 to 200,000 per cm, and no gap is given where it ends well below the cells' lowest transitions. The index is at 633 nm, from ε∞ in a finite field, with that spectrum's dispersion.", "check_against_measurements": {"summary": "Against measurements on dense films and bulk glasses of oxides and oxynitrides, this method's mean error, and its root-mean-square error in a change, were: density 1% low and 5% (45 cases); Young's modulus 18% low and 21% (29 cases); index 1% high and 3% (34 cases); dielectric constant κ 3% low and 37% (76 cases); Tauc gap 13% low and 23% (31 cases, and 1 with no value). Over amorphous materials of all sorts, they were 1% high and 2% for 50 bond lengths, and 1% high and 13% for 53 coordination numbers. No formation energy or thermal conductivity was compared.", "properties": {"density": {"bar": "met", "least_change_taken_as_resolved": "12%"}, "Young's modulus": {"bar": "missed, with an error in a change of 21% (23% among films), against a bar of 11% and 64% for predicting no change", "least_change_taken_as_resolved": "26%"}, "refractive index": {"bar": "missed, with an error in a change of 4.1% among films, against a bar of 3.5% and 19% for predicting no change", "least_change_taken_as_resolved": "7%"}, "dielectric constant κ": {"bar": "missed, with an error in a change of 37% (45% among films), against a bar of 15% and 90% for predicting no change", "least_change_taken_as_resolved": "57%"}, "Tauc gap": {"bar": "missed, with an error in a change of 23%, against a bar of 9% and 39% for predicting no change", "least_change_taken_as_resolved": "26%"}, "mean bond length": {"bar": "missed, with an error in a change of 2.7% among films, against a bar of 2% and 22% for predicting no change", "least_change_taken_as_resolved": "4%"}, "mean coordination number": {"bar": "missed, with an error in a change of 13% (15% among films), against a bar of 10% and 69% for predicting no change", "least_change_taken_as_resolved": "17%"}}}, "atoms_in_the_cell": {"O": 73, "Ta": 22, "Ti": 9}, "density_g_per_cm3": 6.364, "youngs_modulus_gpa": 74.923, "mean_coordination": 5.613, "mean_bond_length_angstrom": 1.946, "formation_energy_ev_per_atom": -3.061, "bulk_modulus_gpa": 57.93, "shear_modulus_gpa": 29.166, "failures": [], "structure_from_the_learned_potential": {"cubic_cell_side_angstrom": 11.37, "positions_angstrom": {"O": [[9.825, 9.609, 2.409], [0.425, 10.272, 0.6], [10.1, 1.487, 5.362], [4.27, 11.0, 7.8], [8.17, 3.081, 7.276], [7.384, 4.634, 11.331], [4.285, 8.754, 2.489], [7.664, 0.395, 1.781], [0.532, 3.123, 7.359], [3.638, 2.461, 10.853], [1.103, 0.036, 6.927], [5.054, 10.975, 1.251], [9.291, 0.538, 7.634], [6.742, 0.653, 6.489], [3.035, 4.375, 5.931], [6.802, 7.668, 9.162], [1.176, 2.607, 9.732], [5.618, 2.124, 2.176], [2.28, 7.885, 1.121], [0.561, 8.192, 3.053], [4.551, 1.898, 5.965], [7.204, 6.977, 6.295], [4.109, 3.598, 3.689], [10.167, 3.474, 3.421], [8.154, 9.482, 7.758], [5.868, 9.603, 6.082], [1.27, 6.139, 8.016], [5.459, 0.169, 3.929], [5.363, 11.353, 10.096], [0.07, 6.989, 10.247], [8.025, 11.284, 4.087], [8.639, 4.992, 5.498], [2.201, 10.096, 2.625], [4.834, 4.11, 0.789], [2.472, 11.289, 9.729], [1.804, 8.717, 9.751], [2.51, 8.428, 4.908], [3.453, 6.336, 11.194], [7.645, 2.522, 4.638], [8.092, 5.468, 8.677], [0.652, 5.461, 4.326], [10.627, 4.545, 9.422], [4.761, 8.353, 8.012], [9.165, 5.798, 2.922], [8.701, 6.88, 10.894], [10.842, 9.407, 9.119], [9.789, 7.427, 4.617], [0.377, 10.512, 4.492], [1.382, 2.763, 4.496], [5.875, 7.101, 0.531], [2.312, 9.034, 7.523], [7.42, 8.387, 3.651], [5.199, 2.443, 8.589], [7.236, 9.553, 1.022], [5.804, 4.443, 6.775], [2.159, 3.842, 2.177], [6.941, 5.421, 3.728], [11.246, 0.781, 2.524], [7.868, 3.028, 2.229], [4.216, 9.018, 10.612], [0.244, 6.113, 1.506], [8.215, 10.827, 10.196], [5.372, 5.263, 9.733], [11.221, 0.431, 9.418], [0.241, 8.622, 6.455], [3.112, 1.129, 2.358], [6.928, 1.781, 11.167], [3.315, 10.805, 5.072], [10.143, 7.208, 8.004], [2.877, 1.82, 7.941], [3.178, 4.267, 8.632], [1.742, 4.854, 10.664], [2.998, 6.174, 3.372]], "Ta": [[4.286, 3.379, 7.045], [8.031, 9.922, 2.727], [3.821, 4.592, 10.478], [4.096, 1.243, 9.471], [2.596, 7.971, 3.128], [6.791, 11.219, 0.041], [8.35, 1.54, 6.295], [1.009, 1.501, 8.169], [4.97, 11.305, 6.012], [1.571, 9.899, 5.849], [0.262, 10.282, 2.6], [6.64, 8.402, 7.388], [9.732, 6.201, 9.484], [6.855, 6.332, 10.537], [11.122, 2.063, 3.948], [2.378, 4.438, 4.146], [1.055, 4.316, 8.864], [0.853, 10.359, 10.201], [10.887, 6.524, 3.335], [3.77, 2.896, 2.006], [4.048, 10.897, 2.756], [0.65, 7.914, 8.181]], "Ti": [[4.22, 7.946, 0.584], [7.602, 4.837, 6.979], [6.692, 3.226, 0.819], [1.328, 6.524, 0.161], [9.267, 10.519, 8.751], [7.018, 1.405, 3.241], [8.037, 6.826, 4.443], [3.649, 9.431, 8.805], [8.26, 4.209, 3.662]]}}, "structure_relaxed_by_dft": {"cubic_cell_side_angstrom": 11.334, "positions_angstrom": {"O": [[9.761, 9.598, 2.534], [0.376, 10.173, 0.61], [10.144, 1.531, 5.281], [4.25, 10.945, 7.793], [8.213, 2.961, 7.15], [7.381, 4.621, 11.273], [4.268, 8.743, 2.52], [7.633, 0.421, 1.857], [0.526, 3.095, 7.334], [3.632, 2.437, 10.88], [1.161, 0.012, 6.939], [5.059, 10.928, 1.267], [9.31, 0.458, 7.51], [6.691, 0.625, 6.484], [3.047, 4.381, 5.93], [6.748, 7.644, 9.139], [1.191, 2.59, 9.71], [5.575, 2.136, 2.142], [2.287, 7.875, 1.133], [0.552, 8.178, 3.068], [4.509, 1.878, 5.931], [7.16, 6.919, 6.263], [4.097, 3.58, 3.631], [10.164, 3.555, 3.35], [8.099, 9.421, 7.723], [5.811, 9.537, 6.048], [1.294, 6.115, 7.976], [5.489, 0.158, 3.918], [5.363, 11.299, 10.08], [0.053, 6.967, 10.185], [8.077, 0.066, 4.228], [8.638, 4.986, 5.444], [2.185, 10.054, 2.618], [4.821, 4.146, 0.78], [2.44, 11.247, 9.715], [1.787, 8.654, 9.745], [2.509, 8.383, 4.927], [3.43, 6.369, 11.117], [7.58, 2.585, 4.619], [8.059, 5.392, 8.624], [0.683, 5.464, 4.321], [10.594, 4.511, 9.395], [4.703, 8.278, 7.973], [9.106, 5.859, 2.871], [8.666, 6.885, 10.838], [10.787, 9.358, 9.08], [9.773, 7.404, 4.628], [0.374, 10.559, 4.482], [1.41, 2.776, 4.472], [5.853, 7.089, 0.567], [2.269, 8.984, 7.509], [7.376, 8.44, 3.771], [5.197, 2.436, 8.6], [7.264, 9.546, 1.116], [5.81, 4.376, 6.753], [2.122, 3.836, 2.143], [6.912, 5.431, 3.681], [11.218, 0.805, 2.45], [7.835, 3.028, 2.222], [4.21, 9.014, 10.579], [0.267, 6.119, 1.495], [8.195, 10.792, 10.172], [5.357, 5.265, 9.683], [11.151, 0.416, 9.4], [0.186, 8.622, 6.424], [3.086, 1.118, 2.336], [6.914, 1.766, 11.153], [3.317, 10.769, 4.984], [10.096, 7.148, 7.937], [2.882, 1.803, 7.933], [3.16, 4.24, 8.612], [1.742, 4.851, 10.62], [3.048, 6.146, 3.332]], "Ta": [[4.268, 3.342, 7.038], [7.982, 9.964, 2.85], [3.81, 4.604, 10.446], [4.087, 1.224, 9.463], [2.583, 7.937, 3.136], [6.771, 11.179, 0.088], [8.353, 1.387, 6.13], [0.993, 1.47, 8.166], [4.937, 11.252, 5.994], [1.528, 9.841, 5.822], [0.243, 10.268, 2.594], [6.586, 8.331, 7.339], [9.674, 6.156, 9.427], [6.822, 6.332, 10.514], [11.124, 2.119, 3.85], [2.42, 4.435, 4.134], [1.051, 4.293, 8.817], [0.823, 10.303, 10.178], [10.856, 6.494, 3.321], [3.719, 2.88, 1.922], [4.018, 10.859, 2.781], [0.635, 7.866, 8.158]], "Ti": [[4.211, 7.951, 0.598], [7.623, 4.683, 6.941], [6.675, 3.236, 0.806], [1.335, 6.535, 0.134], [9.21, 10.457, 8.703], [6.955, 1.478, 3.249], [8.024, 6.821, 4.444], [3.616, 9.371, 8.779], [8.241, 4.238, 3.637]]}}, "run_times": ["melt and quench on the learned potential PET-MAD-S 1.6, 6 runs (97 to 104 atoms): 3,401 to 8,695 s each on 4 vCPUs (AMD EPYC, Intel Xeon).", "r²SCAN+rVV10 relaxation in VASP, 6 runs (97 to 104 atoms): 740 to 1,775 s each on 16 vCPUs (AMD EPYC, Intel Xeon).", "r²SCAN response to a field in VASP, 4 runs (97 to 104 atoms): 1,808 to 2,988 s each on 16 vCPUs (AMD EPYC).", "r²SCAN response to a field in VASP (again, by damped steps, as the Born charges had missed their sum rule) (97 atoms): 1,974 s on 16 vCPUs (Intel Xeon).", "r²SCAN+rVV10 force constants in VASP, 4 runs (97 to 104 atoms): 536 to 930 s each on 16 vCPUs (AMD EPYC, Intel Xeon).", "r²SCAN+rVV10 elastic constants in VASP, 6 runs (97 to 104 atoms): 942 to 1,780 s each on 16 vCPUs (AMD EPYC, Intel Xeon).", "HSE06 levels in VASP, 4 runs (97 to 104 atoms): 208 to 321 s each on 16 vCPUs (AMD EPYC, Intel Xeon).", "r²SCAN optical spectrum in VASP, 4 runs (97 to 104 atoms): 581 to 974 s each on 16 vCPUs (AMD EPYC, Intel Xeon)."]}